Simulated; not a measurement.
{"property": "capture of carriers at a defect's level", "host": "α-quartz SiO₂", "formula": "SiO2", "space_group": "P3_221", "defect": "Hf on a site of Si next to an interstitial O", "symbol": "Hf_Si–O_i", "level": "(+1/0)", "series": ["Capture at the levels of Hf_Si–O_i in α-quartz SiO₂", "Capture at the (+1/0) level of Hf_Si in α-quartz SiO₂, alone and with a neighbouring defect", "Capture at the (+1/0) level of O_i in α-quartz SiO₂, alone and with a neighbouring defect"], "method": "Every value is calculated by DFT, and not measured, in our plane-wave PAW DFT code. Each is under its method's name: the screened hybrid HSE06; DD-r²SCAN, which is r²SCAN with a share of 1/ε∞ = 0.417 of unscreened exact exchange; the middle-range hybrid HISS; or plain r²SCAN, whose gap is too narrow. The cell has 144 sites, on r²SCAN's lattice, with one mean-value k-point and smooth cutoffs centred on 510 eV (HSE06 and HISS) and 540 eV (DD-r²SCAN and r²SCAN). Each charge's start came from a search of many sites, shapes and spins in r²SCAN and HSE06, on an earlier build. HSE06 relaxed those starts. To find two states that a downhill path joins, one charge's structure is then given the other charge and relaxed. Each method relaxed both states at those spins, and followed each along the line through the minima, with closed shells kept unpolarised. Lower electronic states were searched for at both minima's structures, and not at the other points. The points take a looser SCF tolerance than the default, which moved a test's energy by under 0.2 meV. Where the carrier leaves its orbital on the defect, the difference of the two curves is extended as a straight line. Levels have Kumagai and Oba's correction (Phys. Rev. B 89, 195205), and count from that method's own band edges. The ions beyond the cell are added, as a second vibration that a point charge displaces, to the relaxation energies, Huang–Rhys factors, light, barriers and cross-sections. Cross-sections follow Alkauskas, Yan and Van de Walle (Phys. Rev. B 90, 075202), on each method's anharmonic curves. All take HSE06's electron–phonon coupling with the bands within 26 meV of the edge, uncorrected for the cell's charge, and a point charge's Sommerfeld factor at HSE06's harmonic mean mass. That analysis is by our own code. There is no spin–orbit coupling, dispersion term, vibrational entropy or narrowing of the gap by vibrations.", "lab_check": {"result": "This kind missed most of the marks that were set before it was compared with measurements. Only its levels passed. The figures are HSE06's, mostly for Si, Ge and GaN, and no gate oxide or silicon nitride was checked.", "levels": "Passed in HSE06 and DD-r²SCAN, and missed in the other two. 55 of 57 were found, and missed by 0.13 eV on average (10% of the gap), and by up to 0.67. DD-r²SCAN's missed by 0.13, HISS's by 0.18 and r²SCAN's by 0.28. Differences within a host missed by 0.14 eV, which is 90% of their mean size, though those over 0.2 eV had the right sign in 93% of pairs. The only three in oxides (Ga₂O₃ and ZnO) were all about 0.4 eV too shallow (34 to 71% of their depth). HSE06's gaps of GaN and AlN are 8% too narrow, and the other hybrids' 5 to 16% too wide. Oxides' gaps may be further off.", "relaxation_energies": "Missed. 20 were too large by 0.17 eV on average (53% of the measured mean), as an offset and not a factor, and the other hybrids' were larger still. In GaN about 0.07 eV of that comes from how the measured ones are defined. Changes within a host were good to 28%, and those over 0.1 eV had the right sign in 96% of pairs. Ten phonon energies were 37% too low, largely as they leave out the ions beyond the cell.", "light": "Missed. All 16 energies were too low, by 0.45 eV on average (17%; DD-r²SCAN's missed by 12% and HISS's by 11%) and by up to 1.3 in ZnO, though changes over 0.2 eV within a host all had the right sign. Ten widths in GaN were within 11% on average, but their order was unreliable.", "cross_sections": "Missed badly. 30 of 44 got a value. The 16 that release under three times their relaxation energy were off by a median factor of 10, and by up to 10⁵. The other 14 were off by a median factor of about 6,000, and by up to 10¹⁰ or more, nearly all too low, as were all 7 at attractive centres.", "barriers": "Missed. The cross-sections' own had a value for only 11, which missed by 0.02 eV on average, or as much as their size. Of the 16 classical barriers on the curves, 8 were under 0.1 eV, and the rest were 0.12 to 2.3 eV. So a high barrier or a small cross-section here doesn't show that the real capture is slow."}, "known_error": "A random sample, of 69 levels of 25 defects, was repeated in HSE06 in a cell about twice as large, at one k-point. In gaps over 2 eV the levels moved by 0.3% of the gap on average, the relaxation energies by 1.5% of their mean and the barriers by 5% of theirs. In narrower gaps those were 1.3%, 7% and 27%, the last mostly in a few cases. Cross-sections typically moved under twofold, but at worst by over 10⁵ (in Ge). By the later, fuller set of those repeats, about one in nine distances between the minima, and one in seven Huang–Rhys factors, moved by 10% or more. Searching 26 crossings in all coordinates changed their barriers by about 20% of their mean, and lowered 5 by over 0.1 eV. In a small cell, VASP's HSE06 repeated 172 sums of the two relaxation energies to 0.3% of their mean in the wider gaps, and to 0.5% in the narrower. In one more it ended in another electronic state, and was 55% higher. A barrier that rests on an extended curve is rough. Searching 61 defects again, with three times the random moves, found a lower state at 7 of their 183 stable charges (4%).", "definitions": "Q is the mass-weighted distance along the straight line from the higher charge's minimum (x = 0) to the lower's (x = 1). A charge's relaxation energy is its energy at the other's structure above its own minimum. Its phonon energy is from the cell's curvature along Q about that minimum, and its Huang–Rhys factor counts the phonons in its relaxation. A barrier on the curves is the least classical energy at which the two states meet, with the carrier at its band's edge. Tunnelling or a crossing off the line can make a real activation energy far lower, and a repulsive centre's field adds to it. Marcus's is (released − λ)²/4λ, for the mean relaxation energy λ, where the two are within twofold. A capture is inverted if it releases more than the final charge's relaxation energy. Light's energies are vertical ones, between the level and that band's edge. They're given where they lie in the gap and both charges keep the carrier on the defect, and don't show that it glows. A width is at half height, for a Gaussian. It takes one vibration along the line for all those in the cell, and so is narrower than they would give wherever soft and stiff ones both take part. A cross-section is for direct capture by many phonons alone, into one final structure, and is the coefficient over √(3kT/m), with the density-of-states mass. It leaves out capture through excited or hydrogen-like states, other vibrations, Auger capture and light, so a real one can be far larger. The carrier is taken to be in its band, though many oxides trap holes by themselves. A host's atom between the sites, with an empty site beside it, has sometimes just swung aside by about 1 Å, with its bonds whole. A small v is a vacancy.", "notes_with_values_in_HSE06_unless_they_name_another_method": ["Some of these results are doubtful; see the notes after them."], "band_gap_eV": {"HSE06": 7.82, "DD-r²SCAN": 10.58, "HISS": 8.97, "r²SCAN": 6.61}, "level_above_valence_band_eV": {"HSE06": 1.48, "DD-r²SCAN": 3.18, "HISS": 2.13, "r²SCAN": 0.54}, "distance_between_the_minima_u½Å": {"HSE06": 19.26, "DD-r²SCAN": 19.51, "HISS": 19.58, "r²SCAN": 19.34}, "longest_move_of_an_atom_Å": {"HSE06": 1.35, "DD-r²SCAN": 1.37, "HISS": 1.37, "r²SCAN": 1.36}, "part_of_each_relaxation_energy_from_ions_beyond_the_cell_eV": 0.33, "states": [{"charge": 1, "net_spin_μB": 1, "structure_in_HSE06": "One Hf lies between the sites, with 6 O at 1.88 to 2.81 Å. One O lies between the sites, with 1 O at 1.32 Å. A 4-fold site of Si is empty, 1.56 Å from the Hf and 1.86 Å from the O. Those two atoms are 3.39 Å apart.", "relaxation_is_a_rough_one_from_an_extended_curve_in": "r²SCAN", "relaxation_energy_eV": {"HSE06": 1.71, "DD-r²SCAN": 2.06, "HISS": 2.04, "r²SCAN": 1.28}, "phonon_energy_meV": {"HSE06": 22, "DD-r²SCAN": 23, "HISS": 23, "r²SCAN": 22}, "Huang_Rhys_factor": {"HSE06": 64.0, "DD-r²SCAN": 78.0, "HISS": 78.0, "r²SCAN": 45.0}}, {"charge": 0, "net_spin_μB": 0, "structure_in_HSE06": "One Hf lies on a 4-fold site of Si, with 5 O at 1.92 to 2.13 Å. One O lies 0.97 Å from a 2-fold site of O, with 1 O at 1.47 Å and 1 Hf at 2.01 Å. Those two atoms are 2.01 Å apart.", "relaxation_energy_eV": {"HSE06": 4.65, "DD-r²SCAN": 4.83, "HISS": 4.76, "r²SCAN": 4.55}, "phonon_energy_meV": {"HSE06": 31, "DD-r²SCAN": 32, "HISS": 31, "r²SCAN": 31}, "Huang_Rhys_factor": {"HSE06": 140.0, "DD-r²SCAN": 140.0, "HISS": 140.0, "r²SCAN": 140.0}}], "electron_capture": {"reaction": "Hf_Si–O_i(+1) + e⁻ → Hf_Si–O_i(0)", "centre": "attractive", "energy_released_eV": {"HSE06": 6.35, "DD-r²SCAN": 7.4, "HISS": 6.84, "r²SCAN": 6.07}, "barrier_on_the_curves_eV": {"DD-r²SCAN": "over 2.5", "HISS": "over 2.5"}, "emitted_light_eV": {"HSE06": 1.7, "DD-r²SCAN": 2.58, "HISS": 2.08, "r²SCAN": 1.52}, "its_width_at_0_K_eV": {"HSE06": 0.49, "DD-r²SCAN": 0.49, "HISS": 0.49, "r²SCAN": 0.49}, "absorbed_light_that_frees_the_carrier_eV": {"DD-r²SCAN": 9.46, "HISS": 8.88}, "doubts_on_the_cross_section": "In HSE06 and r²SCAN the curves cross close to the minimum at which the coupling was taken, where a coupling that is linear in the move vanishes, so the cross-section may be off tenfold or more, mostly by being too small. With the coupling at Hf_Si–O_i(0) instead, HSE06 gives 1e-19 cm², though that coupling may be another orbital's. An attractive centre often captures much faster through its hydrogen-like states.", "direct_multiphonon_cross_section_at_300_K_cm²": {"HSE06": 5.4e-24, "DD-r²SCAN": "under 1e-24", "HISS": "under 1e-24", "r²SCAN": 5.6e-23}, "in_HSE06": {"coupling_eV_per_u½Å": 0.0015, "coupling_taken_at": "Hf_Si–O_i(+1)", "Sommerfeld_factor_at_300_K": 25.0, "coefficient_at_300_K_cm³_per_s": 8.9e-17, "cross_section_cm²": {"150 K": 4e-24, "450 K": 1e-23}, "its_activation_energy_near_300_K_eV": 0.03}}, "hole_capture": {"reaction": "Hf_Si–O_i(0) + h⁺ → Hf_Si–O_i(+1)", "centre": "neutral", "energy_released_eV": {"HSE06": 1.48, "DD-r²SCAN": 3.18, "HISS": 2.13, "r²SCAN": 0.54}, "barrier_rests_on_an_extended_curve_in": "HSE06 and r²SCAN", "barrier_on_the_curves_eV": {"HSE06": 0.03, "HISS": 0.0}, "emitted_light_eV": {"DD-r²SCAN": 1.12, "HISS": 0.1}, "its_width_at_0_K_eV": {"DD-r²SCAN": 0.56}, "absorbed_light_that_frees_the_carrier_eV": {"HSE06": 6.12, "DD-r²SCAN": 8.0, "HISS": 6.89, "r²SCAN": 5.09}, "doubts_on_the_cross_section": "With the coupling at Hf_Si–O_i(0) instead, HSE06 gives 1.1e-16 cm², though that coupling may be another orbital's.", "direct_multiphonon_cross_section_at_300_K_cm²": {"HSE06": 4.3e-15, "DD-r²SCAN": 8.2e-18, "HISS": 7.7e-15, "r²SCAN": 8.3e-19}, "its_range_among_the_hybrids_in_decades": 3.0, "in_HSE06": {"coupling_eV_per_u½Å": 0.0021, "coupling_taken_at": "Hf_Si–O_i(+1)", "Sommerfeld_factor_at_300_K": 1.0, "coefficient_at_300_K_cm³_per_s": 2.4e-08, "cross_section_cm²": {"150 K": 6e-15, "450 K": 3.5e-15}, "its_activation_energy_near_300_K_eV": -0.01}}, "agreement_between_methods": {"the_level_lies": {"in the gap's lower half": "HSE06, DD-r²SCAN, HISS and r²SCAN"}, "the_lower_barrier_on_the_curves_is": {"the hole's": "HSE06, DD-r²SCAN, HISS and r²SCAN"}, "the_electron's_capture_is": {"inverted": "HSE06, DD-r²SCAN, HISS and r²SCAN"}, "the_hole's_capture_is": {"not inverted": "HSE06 and r²SCAN", "inverted": "DD-r²SCAN and HISS"}, "range_of_λ_among_the_hybrids_as_percent_of_its_mean": 8}, "atoms_in_HSE06": {"orbital_that_takes_the_carrier": "By Löwdin's projections at x = 0.5 and one k-point, which can make like atoms differ, it has 70% on O1 (mostly p) and 23% on O2 (mostly p), and 0% on the half of the atoms that is furthest from the defect.", "bonds_and_near_distances_that_change_most_Å_from_+1_to_0": ["O7–Hf1 2.407 → 3.984", "Hf1–O1 3.390 → 2.009", "O8–Hf1 2.809 → 4.040", "O6–Hf1 2.248 → 3.456", "Hf1–O2 3.329 → 2.126", "O2–O1 1.322 → 1.472"], "columns": "atom | place at x = 0, in Å from the defect's middle | move to x = 1, in Å | moments at x = 0 and 1, in μB | Bader charges likewise", "nearest_atoms": ["Hf1 | 0.52 -1.33 -0.82 | -0.34 1.07 0.76 | 0.00 0.00 | 2.74 2.72", "O1 | -0.68 1.40 0.79 | 0.08 -0.06 0.08 | 0.69 0.00 | -0.15 -0.57", "O2 | 0.29 0.97 1.57 | 0.21 -0.11 0.14 | 0.26 0.00 | -0.72 -0.96", "O3 | -0.78 -0.08 -1.48 | -0.06 0.25 -0.15 | 0.01 0.00 | -1.47 -1.50", "O4 | 1.96 -0.08 -0.47 | 0.07 -0.24 -0.17 | 0.00 0.00 | -1.48 -1.52", "O5 | -0.29 -1.81 0.80 | -0.18 -0.09 -0.12 | 0.00 0.00 | -1.46 -1.51", "O6 | -0.43 -2.67 -2.36 | -0.03 -0.06 -0.04 | 0.00 0.00 | -1.65 -1.68", "O7 | 1.39 -3.56 -1.01 | 0.15 -0.28 -0.13 | 0.00 0.00 | -1.66 -1.68", "O8 | 2.58 -1.01 -2.71 | 0.24 0.10 -0.34 | 0.00 0.00 | -1.68 -1.68"]}, "curves_in_HSE06": {"columns": "x | Q in u½Å | the cell's energy in eV above its own minimum, of Hf_Si–O_i(+1) | of Hf_Si–O_i(0). Brackets mark a point that the curve leaves out, as one charge's electrons are changing their state there or before it, and a dash one that wasn't obtained.", "points": ["-0.30 | -5.80 | 2.626 | 7.740", "-0.23 | -4.38 | 1.419 | 6.373", "-0.15 | -2.97 | 0.617 | 5.389", "-0.08 | -1.62 | 0.176 | 4.753", "0.00 | 0.00 | 0.000 | 4.315", "0.10 | 1.93 | 0.208 | 4.166", "0.20 | 3.85 | 0.731 | 4.270", "0.30 | 5.78 | 1.377 | 4.428", "0.40 | 7.70 | 1.924 | 4.422", "0.50 | 9.63 | 2.181 | 4.080", "0.60 | 11.55 | 2.072 | 3.346", "0.70 | 13.48 | 1.689 | 2.320", "0.80 | 15.40 | 1.266 | 1.228", "0.90 | 17.33 | 1.092 | 0.357", "1.00 | 19.26 | (1.378) | 0.000", "1.06 | 20.51 | (1.797) | 0.188", "1.11 | 21.46 | (2.246) | 0.622", "1.17 | 22.48 | – | 1.428", "1.22 | 23.48 | – | 2.632"]}, "host_crystal": {"primitive_cell_Å": ["4.9192 0.0000 0.0000", "-2.4596 4.2602 0.0000", "0.0000 0.0000 5.4160"], "supercell_matrix": [[-2, 1, 0], [-2, -3, 0], [2, 1, 2]], "nearest_image_Å": 13, "means_over_directions_in_r²SCAN": {"optical_permittivity": 2.4, "static_permittivity": 4.5, "mean_longitudinal_optical_phonon_meV": 124}, "masses_of_one_band_and_valley_in_HSE06": {"electron": {"density_of_states": 0.49, "harmonic_mean": 0.49}, "hole": {"density_of_states": 4.2, "harmonic_mean": 3.0}}}, "notes_on_the_results": {"notes_with_values_in_HSE06_unless_they_name_another_method": ["In Hf_Si–O_i(+1), Hf has left its site.", "This Hf_Si–O_i(0) lies 0.04 eV above the lowest that was found at that charge. The level between the two charges' lowest states is at 1.44 eV from the valence band's edge.", "In HSE06 the carrier changes its orbital on the defect between the minima. The curves keep to one orbital, so barriers beyond that change are less sure.", "In HSE06, DD-r²SCAN, HISS and r²SCAN a curve has a hump between the minima, so the straight line is a poor path, and its barriers, phonon energies and cross-sections may be far off.", "In DD-r²SCAN and HISS the bound on the electron's barrier holds only on this straight line. Two parabolas with the mean relaxation energy would cross at under half that height, so a bent path may be far lower.", "A level that involves a strongly relaxed state can depend on the cell. "]}, "run_times": ["HSE06 relaxation and search for lower electronic states in our DFT code, 3 runs (145 atoms): 20 to 25 s each on one H100.", "HSE06 in our DFT code: both charges' relaxations, the points of both curves, and the searches for lower electronic states (145 atoms): 182 s on one H100.", "HSE06 relaxation of the perfect supercell, and band edges in the primitive cell, in our DFT code (144 atoms): 15 s on one H200.", "HSE06 electron–phonon couplings with the band edges in our DFT code (145 atoms): 116 s on one H100.", "DD-r²SCAN in our DFT code: both charges' relaxations, the points of both curves, and the searches for lower electronic states (145 atoms): 279 s on one H100.", "DD-r²SCAN relaxation of the perfect supercell, and band edges in the primitive cell, in our DFT code (144 atoms): 14 s on one H200.", "HISS in our DFT code: both charges' relaxations, the points of both curves, and the searches for lower electronic states (145 atoms): 335 s on one H100.", "HISS relaxation of the perfect supercell, and band edges in the primitive cell, in our DFT code (144 atoms): 24 s on one H200.", "r²SCAN in our DFT code: both charges' relaxations, the points of both curves, and the searches for lower electronic states (145 atoms): 836 s on 32 vCPUs (AMD EPYC 9755).", "r²SCAN relaxation of the perfect supercell, and band edges in the primitive cell, in our DFT code (144 atoms): 10 s on 32 vCPUs (AMD EPYC)."]}